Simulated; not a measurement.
{"subject": "Diffusion of Re along the coincidence interface of Cu(111) with Ta-terminated WC-type TaN(0001)", "series": ["Solutes and the host's own atoms diffusing along the coincidence interface of Cu(111) with Ta-terminated WC-type TaN(0001), in which the moving element changes", "Diffusion of Re along interfaces of Cu (fcc), in which the liner or cap changes"], "method": "Plane-wave PAW r²SCAN, at a cutoff of 510 eV, with no spin–orbit coupling, zero-point energy, tunnelling or entropy. The periodic cell has 147 sites and one defect, 8.8 Å from its images. Its size is fixed, as are the atoms at its second interface, 14.7 Å away through the Cu and 11.0 Å on the other side. The perfect crystal's cell has 108 sites, and meshes that are about as dense. A learned potential proposed the defect's forms and the hops between them, some of several atoms at once, from 4.5 Å into the Cu, where heights are negative, to 1.0 Å beyond the interface. The guest wasn't tried on the sites of the TaN or inside that, where it may lie lower. An optimiser of ours then relaxed on r²SCAN's forces the forms that might be lowest, and the forms and saddles of the lowest routes, aiming at 0.03 eV/Å, on 6 k-points and with a Gaussian smearing of 0.25 eV. It passed by those of the host's hops that the potential, corrected by the case's DFT results, put about 0.3 eV or more under their route's top. Hops in which atoms pass from site to site in a ring round the cell were left out. Each relaxed hop was traced from end to end, in steps that move no atom by more than about 1 Å, so a short one may have no points but its ends and its top. No frequencies were calculated. Each energy is a single point on 33 k-points, with a search for lower electronic states, extrapolated from a smearing of 0.15 eV. There the program solves a few k-points and interpolates to the rest, and the search's trials take a coarser mesh. The other methods are such single points on r²SCAN's deciding structures, on 33 k-points, scaled to their own volume of Cu: PBEsol (480 eV, lengths × 0.9964) and RPBE (480 eV, lengths × 1.0269). Lengths, charges and moments are r²SCAN's. A route is a chain of hops that carries Re on without end, at least partly along the named direction, and its migration barrier is its highest point over that defect's lowest form. A guest and its vacancy or extra atom travel together, within about half the cell's width, so routes on which they part are left out. Each activation energy counts from the lowest state in its own cell, so where the interface binds the mover it can have a higher one than the crystal and still carry more. An activation energy adds the cost of forming that defect from the lowest state of Re in the same cell, with the host's atoms taken from or given to the perfect crystal.", "known_errors": "In random cases without a gap, a second search, twice as hard and on another potential, changed the easiest direction's value by 0.03 eV on average (2% of the mean value), and by over 0.1 eV in 4 of 32, and the other direction's by 0.02 eV on average (1% of the mean value), and by over 0.1 eV in 3 of 32. In tests, mostly of metals' grain boundaries, a new search in a cell of about twice the area changed the easiest direction's value by 0.15 eV on average (8% of the mean value), and by over 0.1 eV in 7 of 12, and the other direction's by 0.13 eV on average (6% of the mean value), and by over 0.1 eV in 3 of 11. One ordered boundary or interface at 0 K isn't a real one, which is more disordered and has many routes.", "lab_check": "This sort missed its lab check, of activation energies along wires' interfaces. Differences between liners or caps were off by 0.39 eV, or 128% of their measured size. Real liners and caps are often amorphous, and ours are crystals.", "clean_interface": {"method": "r²SCAN", "surface_cells_of_wire_and_partner": [4, 3], "angle_between_their_shortest_lattice_vectors_deg": 30.0, "wire_strain_percent": 0, "partner_principal_strains_percent": [-0.6, -0.6], "wire_thickness_A": 14.7, "partner_thickness_A": 11.0, "wire_atoms_in_a_full_layer": 12, "wire_atoms_added_at_the_interface": 0, "wires_outer_layers": [{"atoms": 12, "spacing_from_the_partners_first_layer_A": 2.31}], "pairs_across_the_interface": {"Cu-N": {"shortest_A": 3.84}, "Cu-Ta": {"shortest_A": 2.54, "within_3.62_A": {"pairs_per_nm2": 54.2, "mean_A": 2.9}}}, "work_of_separation_J_m2": 3.86, "work_of_parting_one_layer_within_the_wire_J_m2": 3.1, "found_by": "learned potentials' searches over translations and the number of the wire's atoms, with the lowest forms relaxed in r²SCAN. The orientation and termination were chosen, and the interface was kept sharp."}, "doubts": ["Some of these results are doubtful; see the notes after them."], "in_the_perfect_crystal": [{"defect": "Re on a site", "searched": {"PET-MAD": {"starts": 5, "forms": 1}, "r²SCAN": {"forms": 1}}, "forms": [{"form": "A", "Re": {"neighbours_A": {"Cu": [2.56, 2.56, 2.56, 2.56, 2.56, 2.56, 2.56, 2.56, 2.56, 2.56, 2.56, 2.56]}, "next_atom_beyond_those_A": 3.58, "Voronoi_volume_A3": 11.8, "from_the_nearest_Cu_site_A": 0.0, "Bader_charge_e": 0.0, "moment_muB": 0.0}, "over_the_lowest_form_eV": {"r²SCAN": 0.0}}], "lowest_form_over_the_lowest_state_of_Re_here_eV": {"r²SCAN": 0.0, "PBEsol": 0.0, "RPBE": 0.0}}, {"defect": "Re in place of Cu, with one Cu vacancy", "searched": {"PET-MAD": {"starts": 20, "forms": 6, "paths": 9}, "r²SCAN": {"forms": 6, "paths": 1}}, "forms": [{"form": "A", "Re": {"neighbours_A": {"Cu": [2.55, 2.55, 2.55, 2.55, 2.55, 2.55, 2.55, 2.55, 2.56, 2.56, 2.56, 2.56]}, "next_atom_beyond_those_A": 3.58, "Voronoi_volume_A3": 11.8, "from_the_nearest_Cu_site_A": 0.01, "Bader_charge_e": -0.01, "moment_muB": 0.0}, "emptiest_Cu_site_before_it_was_emptied": {"neighbours_A": {"Cu": [2.53, 2.53, 2.53, 2.53, 2.53, 2.53, 2.53, 2.53, 2.53, 2.53, 2.53, 2.53]}, "next_atom_beyond_those_A": 3.58, "Voronoi_volume_A3": 11.4}, "nearest_atom_to_that_site_now_A": 2.49, "Re_to_that_A": 3.57, "over_the_lowest_form_eV": {"r²SCAN": 0.0}}, {"form": "B", "Re": {"neighbours_A": {"Cu": [2.55, 2.55, 2.56, 2.56, 2.56, 2.56, 2.56, 2.56, 2.56, 2.56, 2.56, 2.56]}, "next_atom_beyond_those_A": 3.57, "Voronoi_volume_A3": 11.8, "from_the_nearest_Cu_site_A": 0.01, "Bader_charge_e": -0.0, "moment_muB": 0.0}, "emptiest_Cu_site_before_it_was_emptied": {"neighbours_A": {"Cu": [2.53, 2.53, 2.53, 2.53, 2.53, 2.53, 2.53, 2.53, 2.53, 2.53, 2.53, 2.53]}, "next_atom_beyond_those_A": 3.58, "Voronoi_volume_A3": 11.4}, "nearest_atom_to_that_site_now_A": 2.49, "Re_to_that_A": 5.65, "over_the_lowest_form_eV": {"r²SCAN": 0.07}}, {"form": "C", "Re": {"neighbours_A": {"Cu": [2.52, 2.52, 2.52, 2.52, 2.55, 2.55, 2.58, 2.58, 2.58, 2.58, 2.58]}, "next_atom_beyond_those_A": 3.5, "Voronoi_volume_A3": 12.7, "from_the_nearest_Cu_site_A": 0.07, "Bader_charge_e": 0.03, "moment_muB": 0.0}, "emptiest_Cu_site_before_it_was_emptied": {"neighbours_A": {"Cu": [2.53, 2.53, 2.53, 2.53, 2.53, 2.53, 2.53, 2.53, 2.53, 2.53, 2.53, 2.53]}, "next_atom_beyond_those_A": 3.58, "Voronoi_volume_A3": 11.4}, "nearest_atom_to_that_site_now_A": 2.46, "Re_to_that_A": 2.46, "over_the_lowest_form_eV": {"r²SCAN": 0.14}}], "lowest_form_over_the_lowest_state_of_Re_here_eV": {"r²SCAN": 1.13, "PBEsol": 1.23, "RPBE": 0.98}, "main_hops": [{"hop": 1, "between_forms": ["C", "C"], "atoms_that_move_A": [["Re", 2.4]], "Re_at_the_top": {"neighbours_A": {"Cu": [2.42, 2.42, 2.42, 2.42, 2.71, 2.72, 2.72, 2.72]}, "next_atom_beyond_those_A": 3.28, "Voronoi_volume_A3": 14.8, "Bader_charge_e": 0.11, "moment_muB": 1.22}, "top_over_its_two_ends_eV": {"r²SCAN": [1.23, 1.23]}, "top_over_the_lowest_form_eV": {"r²SCAN": 1.37}}], "lowest_route_in_any_direction": {"hops_in_a_repeat": 5, "repeat_A": 2.53, "highest_hop": 1, "migration_barrier_eV": {"r²SCAN": 1.37, "PBEsol": 1.4, "RPBE": 1.36}}}, {"defect": "Re as an interstitial, or on a site beside an interstitial Cu atom", "not_calculated": "The learned potential put this defect's forms, and any routes that it found, over 1 eV above another's."}], "at_the_interface": [{"defect": "Re on a site", "searched": {"PET-MAD": {"starts": 20, "forms": 5}, "r²SCAN": {"forms": 1}}, "forms": [{"form": "A", "Re": {"height_A": -0.98, "neighbours_A": {"Cu": [2.44, 2.59, 2.6, 2.61, 2.61, 2.62, 2.7, 2.72, 2.78], "Ta": [2.51, 2.86, 2.88]}, "next_atom_beyond_those_A": 3.53, "Voronoi_volume_A3": 13.2, "from_the_nearest_Cu_site_A": 0.26, "Bader_charge_e": -0.5, "moment_muB": 0.0}, "over_the_lowest_form_eV": {"r²SCAN": 0.0}}], "lowest_form_over_the_lowest_state_of_Re_here_eV": {"r²SCAN": 0.0, "PBEsol": 0.0, "RPBE": 0.0}}, {"defect": "Re in place of Cu, with one Cu vacancy", "searched": {"PET-MAD": {"starts": 96, "forms": 64, "paths": 89}, "r²SCAN": {"forms": 13, "paths": 11, "further_tops_looked_at": 1}}, "forms": [{"form": "A", "Re": {"height_A": -0.95, "neighbours_A": {"Ta": [2.54, 2.73, 2.86], "Cu": [2.55, 2.58, 2.63, 2.63, 2.65, 2.71, 2.73, 2.81, 2.86]}, "next_atom_beyond_those_A": 3.39, "Voronoi_volume_A3": 13.8, "from_the_nearest_Cu_site_A": 0.42, "Bader_charge_e": -0.49, "moment_muB": 0.0}, "emptiest_Cu_site_before_it_was_emptied": {"height_A": -1.16, "neighbours_A": {"Cu": [2.36, 2.48, 2.54, 2.54, 2.54, 2.55, 2.55, 2.61, 2.7], "Ta": [2.54]}, "next_atom_beyond_those_A": 3.12, "Voronoi_volume_A3": 12.6}, "nearest_atom_to_that_site_now_A": 1.38, "Re_to_that_A": 3.72, "host_atoms_well_off_their_sites": 1, "over_the_lowest_form_eV": {"r²SCAN": 0.0}}, {"form": "B", "Re": {"height_A": -0.95, "neighbours_A": {"Ta": [2.54, 2.7, 2.88], "Cu": [2.55, 2.58, 2.59, 2.67, 2.68, 2.71, 2.72, 2.83, 2.83]}, "next_atom_beyond_those_A": 3.47, "Voronoi_volume_A3": 13.8, "from_the_nearest_Cu_site_A": 0.44, "Bader_charge_e": -0.5, "moment_muB": 0.0}, "emptiest_Cu_site_before_it_was_emptied": {"height_A": -1.16, "neighbours_A": {"Cu": [2.36, 2.48, 2.54, 2.54, 2.54, 2.55, 2.55, 2.61, 2.7], "Ta": [2.54]}, "next_atom_beyond_those_A": 3.12, "Voronoi_volume_A3": 12.6}, "nearest_atom_to_that_site_now_A": 1.38, "Re_to_that_A": 3.7, "host_atoms_well_off_their_sites": 1, "over_the_lowest_form_eV": {"r²SCAN": 0.02}}, {"form": "C", "Re": {"height_A": -0.97, "neighbours_A": {"Cu": [2.4, 2.5, 2.55, 2.57, 2.59, 2.66, 2.76, 2.84], "Ta": [2.54, 2.72, 2.99]}, "next_atom_beyond_those_A": 3.32, "Voronoi_volume_A3": 13.5, "from_the_nearest_Cu_site_A": 0.43, "Bader_charge_e": -0.5, "moment_muB": 0.0}, "emptiest_Cu_site_before_it_was_emptied": {"height_A": -1.12, "neighbours_A": {"Cu": [2.36, 2.36, 2.36, 2.57, 2.57, 2.57, 2.7, 2.7, 2.7], "Ta": [2.82, 2.82, 2.82]}, "next_atom_beyond_those_A": 3.6, "Voronoi_volume_A3": 12.3}, "nearest_atom_to_that_site_now_A": 1.51, "Re_to_that_A": 2.95, "host_atoms_well_off_their_sites": 3, "over_the_lowest_form_eV": {"r²SCAN": 0.39}}, {"form": "D", "Re": {"height_A": -0.91, "neighbours_A": {"Cu": [2.5, 2.5, 2.51, 2.73, 2.73, 2.74, 2.79, 2.79, 2.8], "Ta": [2.67, 2.67, 2.67]}, "next_atom_beyond_those_A": 3.75, "Voronoi_volume_A3": 13.5, "from_the_nearest_Cu_site_A": 1.49, "Bader_charge_e": -0.64, "moment_muB": 0.0}, "emptiest_Cu_site_before_it_was_emptied": {"height_A": -1.16, "neighbours_A": {"Cu": [2.36, 2.48, 2.54, 2.54, 2.54, 2.55, 2.55, 2.61, 2.7], "Ta": [2.54]}, "next_atom_beyond_those_A": 3.12, "Voronoi_volume_A3": 12.6}, "nearest_atom_to_that_site_now_A": 1.49, "Re_to_that_A": 1.49, "host_atoms_well_off_their_sites": 4, "over_the_lowest_form_eV": {"r²SCAN": 0.48}}], "main_hops": [{"hop": 1, "between_forms": ["one that isn't listed", "one that isn't listed"], "atoms_that_move_A": [["Cu", 1.75], ["Cu", 1.7], ["Cu", 1.37], ["Cu", 0.95], ["Cu", 0.82]], "Cu_at_the_top": {"height_A": -1.16, "neighbours_A": {"Cu": [2.35, 2.42, 2.53, 2.56, 2.63], "Re": [2.5], "Ta": [2.7, 2.72]}, "next_atom_beyond_those_A": 3.11, "Voronoi_volume_A3": 14.4, "Bader_charge_e": -0.2, "moment_muB": 0.0}, "top_over_the_lowest_form_eV": {"r²SCAN": 0.91}}, {"hop": 2, "between_forms": ["one that isn't listed", "one that isn't listed"], "atoms_that_move_A": [["Cu", 2.74], ["Cu", 1.91]], "Cu_at_the_top": {"height_A": -1.29, "neighbours_A": {"Cu": [2.29, 2.32, 2.33, 2.48, 2.67, 2.7, 2.86], "Ta": [2.52]}, "next_atom_beyond_those_A": 2.99, "Voronoi_volume_A3": 13.3, "Bader_charge_e": -0.12, "moment_muB": -0.0}, "top_over_the_lowest_form_eV": {"r²SCAN": 0.93}}, {"hop": 3, "between_forms": ["D", "C"], "atoms_that_move_A": [["Re", 1.24], ["Cu", 1.1], ["Cu", 0.95], ["Cu", 0.92], ["Cu", 0.84]], "Re_at_the_top": {"height_A": -0.96, "neighbours_A": {"Cu": [2.44, 2.49, 2.55, 2.61, 2.61, 2.66, 2.84, 2.92], "Ta": [2.6, 2.62, 3.06]}, "next_atom_beyond_those_A": 3.29, "Voronoi_volume_A3": 14.0, "Bader_charge_e": -0.55, "moment_muB": 0.0}, "top_over_its_two_ends_eV": {"r²SCAN": [0.52, 0.6]}, "top_over_the_lowest_form_eV": {"r²SCAN": 1.0}}, {"hop": 4, "between_forms": ["one that isn't listed", "one that isn't listed"], "atoms_that_move_A": [["Cu", 2.54], ["Cu", 2.28], ["Re", 1.99]], "Re_at_the_top": {"height_A": -1.01, "neighbours_A": {"Ta": [2.49, 2.91, 2.96], "Cu": [2.53, 2.55, 2.57, 2.57, 2.62, 2.64, 2.83, 2.85, 2.86, 3.25]}, "next_atom_beyond_those_A": 3.67, "Voronoi_volume_A3": 13.7, "Bader_charge_e": -0.43, "moment_muB": 0.0}, "top_over_the_lowest_form_eV": {"r²SCAN": 1.0}}], "lowest_route_along_[-101]": {"highest_hop": 4, "migration_barrier_eV": {"r²SCAN": 1.0, "PBEsol": 1.03, "RPBE": 0.88}}, "lowest_route_along_[1-21]": {"highest_hop": 4, "migration_barrier_eV": {"r²SCAN": 1.0, "PBEsol": 1.03, "RPBE": 0.88}}}, {"defect": "Re as an interstitial, or on a site beside an interstitial Cu atom", "searched": {"PET-MAD": {"starts": 126, "forms": 27, "paths": 112}, "r²SCAN": {"forms": 2}}, "forms": [{"form": "A", "Re": {"height_A": -0.94, "neighbours_A": {"Cu": [2.43, 2.58, 2.6, 2.62, 2.63, 2.64, 2.65, 2.67, 2.94], "Ta": [2.51, 2.8, 2.87]}, "next_atom_beyond_those_A": 3.47, "Voronoi_volume_A3": 13.2, "from_the_nearest_Cu_site_A": 0.32, "Bader_charge_e": -0.52, "moment_muB": 0.0}, "Cu_atom_farthest_off_a_site": {"height_A": -3.93, "neighbours_A": {"Cu": [2.12, 2.22, 2.22, 2.26, 2.27, 2.53, 2.53, 2.56, 2.65, 2.67]}, "next_atom_beyond_those_A": 3.38, "Voronoi_volume_A3": 10.1, "from_the_nearest_Cu_site_A": 1.1}, "Re_to_that_A": 4.29, "host_atoms_well_off_their_sites": 2, "over_the_lowest_form_eV": {"r²SCAN": 0.0}}], "main_hops": [], "lowest_route_along_[-101]": "None was finished.", "lowest_route_along_[1-21]": "None was finished."}], "result": {"in the perfect crystal": {"carried_in_r²SCAN_by": "Re in place of Cu, with one Cu vacancy", "activation_energy_eV": {"r²SCAN": 2.51, "PBEsol": 2.63, "RPBE": 2.33}}, "along [-101]": {"carried_in_r²SCAN_by": "Re in place of Cu, with one Cu vacancy", "activation_energy_eV": {"r²SCAN": 1.57, "PBEsol": 1.69, "RPBE": 1.45}}, "along [1-21]": {"carried_in_r²SCAN_by": "Re in place of Cu, with one Cu vacancy", "activation_energy_eV": {"r²SCAN": 1.57, "PBEsol": 1.69, "RPBE": 1.45}}, "segregation_energy_eV_negative_if_bound": {"r²SCAN": -1.37, "PBEsol": -1.28, "RPBE": -1.34}, "easiest_top_over_the_lowest_state_in_the_perfect_crystal_eV": {"r²SCAN": 0.2, "PBEsol": 0.41, "RPBE": 0.11}, "easiest_direction_less_the_perfect_crystal_eV": {"r²SCAN": -0.94, "PBEsol": -0.95, "RPBE": -0.88}, "agreement": "The methods agree on the sign. In r²SCAN, PBEsol and RPBE the activation energy is lower along the interface. They span 0.07 eV, or 7% of the largest.", "with_the_segregation_energy_counted": {"about": "That difference plus the segregation energy is the change in the activation energy of the flux of Re, while it's dilute and in equilibrium with the perfect crystal. A strongly bound one soon fills its sites, and then gains less.", "easiest_direction_less_the_perfect_crystal_eV": {"r²SCAN": -2.3, "PBEsol": -2.22, "RPBE": -2.22}, "agreement": "The methods agree on the sign. In r²SCAN, PBEsol and RPBE that flux has a lower activation energy along the interface. They span 0.08 eV, or 3% of the largest."}, "log10_rates": {"about": "The common logarithm of (kT/h) exp(−E/kT), per second, with that activation energy as E. The prefactor is assumed, and entropies and correlation are left out, so it may be off by a few powers of ten.", "at_100_C": {"easiest direction": {"r²SCAN": -8.3, "PBEsol": -9.9, "RPBE": -6.7, "spread": 3.2}, "perfect crystal": {"r²SCAN": -21.0, "PBEsol": -22.6, "RPBE": -18.6, "spread": 4.0}}, "at_400_C": {"easiest direction": {"r²SCAN": 1.4, "PBEsol": 0.5, "RPBE": 2.3, "spread": 1.8}, "perfect crystal": {"r²SCAN": -5.6, "PBEsol": -6.5, "RPBE": -4.3, "spread": 2.2}}}}, "structures": {"of": "Re in place of Cu, with one Cu vacancy, at the interface, relaxed in r²SCAN", "cell_A": [[7.5849, 4.3791, 0.0], [-7.5849, 4.3791, 0.0], [0.0, 0.0, 25.7241]], "interface_at_z_A": 12.86, "symbols": "N N N Ta Ta Ta N N N Ta Ta Ta N N N Ta Ta Ta Cu Cu Cu Cu Cu Cu Cu Cu Cu Cu Cu Cu Ta Ta Ta N N N Ta Ta Ta N N N Ta Ta Ta Ta Ta Ta N N N Ta Ta Ta N N N Ta Ta Ta Ta Ta Ta N N N Ta Ta Ta N N N Ta Ta Ta Cu Cu Cu Cu Cu Cu Cu Cu Cu Cu Cu Cu Cu Cu Cu Cu Cu Cu Cu Cu Cu Cu Cu Cu Cu Cu Cu Cu Cu Cu Cu Cu Cu Cu Cu Cu Cu Cu Cu Cu Cu Cu Cu Cu Cu Cu Cu Cu Cu Cu Cu Cu Cu Cu Cu Cu Cu Cu Cu Cu Cu Cu Cu Cu Cu Cu Cu Cu Cu Cu Re", "lowest_form_A": [[2.48, 4.38, 21.23], [2.49, 1.46, 21.23], [-0.05, 2.93, 21.23], [1.62, 0.02, 22.7], [4.19, 1.46, 22.7], [1.63, 2.9, 22.7], [-0.05, 8.76, 21.23], [-0.04, 5.84, 21.23], [-2.58, 7.31, 21.23], [-0.9, 4.4, 22.7], [1.66, 5.84, 22.7], [-0.9, 7.28, 22.7], [5.01, 8.76, 21.23], [5.01, 5.84, 21.23], [2.48, 7.31, 21.23], [4.15, 4.4, 22.7], [6.72, 5.84, 22.7], [4.15, 7.28, 22.7], [0.8, 1.46, 24.98], [-0.38, 3.5, 25.01], [2.15, 3.8, 25.01], [3.15, 1.46, 25.01], [-1.73, 5.84, 24.98], [-2.91, 7.88, 25.01], [-0.38, 8.18, 25.01], [0.62, 5.84, 25.01], [3.32, 5.84, 24.98], [2.14, 7.88, 25.01], [4.68, 8.18, 25.01], [5.68, 5.84, 25.01], [1.58, -0.0, 14.0], [4.17, 1.45, 14.01], [1.58, 2.88, 14.02], [2.45, 4.36, 15.49], [2.47, 1.45, 15.49], [-0.1, 2.91, 15.47], [1.62, -0.0, 16.9], [4.15, 1.45, 16.91], [1.62, 2.91, 16.91], [5.0, -0.0, 18.36], [2.47, 1.46, 18.36], [-0.06, 2.91, 18.35], [1.63, -0.0, 19.8], [4.16, 1.46, 19.8], [1.63, 2.92, 19.8], [-0.93, 4.38, 14.02], [1.65, 5.82, 13.99], [-0.92, 7.28, 14.02], [-0.08, 8.76, 15.45], [-0.06, 5.83, 15.49], [-2.6, 7.29, 15.5], [-0.91, 4.37, 16.91], [1.62, 5.83, 16.91], [-0.91, 7.29, 16.91], [2.47, 4.38, 18.36], [-0.06, 5.84, 18.36], [-2.59, 7.3, 18.36], [-0.9, 4.38, 19.8], [1.63, 5.84, 19.8], [-0.9, 7.3, 19.8], [4.12, 4.36, 14.04], [6.64, 5.82, 13.91], [4.13, 7.3, 14.05], [4.99, 8.75, 15.48], [4.99, 5.84, 15.48], [2.45, 7.3, 15.49], [4.15, 4.37, 16.91], [6.67, 5.84, 16.89], [4.15, 7.29, 16.91], [7.52, 4.38, 18.35], [5.0, 5.84, 18.36], [2.47, 7.3, 18.36], [4.16, 4.38, 19.8], [6.69, 5.84, 19.8], [4.16, 7.3, 19.8], [2.09, 0.72, 1.38], [0.89, 2.93, 1.37], [3.38, 2.94, 1.37], [4.63, 0.79, 1.37], [3.42, 0.03, 3.44], [2.16, 2.22, 3.44], [-0.36, 2.23, 3.44], [0.89, 0.03, 3.45], [0.94, 1.51, 5.52], [-0.32, 3.7, 5.5], [2.2, 3.7, 5.5], [3.47, 1.51, 5.51], [2.26, 0.79, 7.59], [0.98, 2.99, 7.57], [3.51, 2.99, 7.57], [4.78, 0.79, 7.58], [3.56, 0.03, 9.65], [2.27, 2.32, 9.62], [-0.23, 2.23, 9.65], [1.09, 0.06, 9.69], [3.43, 1.49, 11.61], [1.09, 1.56, 11.74], [-0.17, 3.57, 11.72], [-0.44, 5.1, 1.38], [-1.64, 7.31, 1.37], [0.85, 7.32, 1.37], [2.1, 5.17, 1.37], [0.9, 4.41, 3.44], [-0.36, 6.6, 3.44], [-2.89, 6.61, 3.44], [-1.64, 4.41, 3.44], [-1.59, 5.89, 5.5], [-2.85, 8.08, 5.51], [-0.32, 8.07, 5.52], [0.95, 5.89, 5.51], [-0.28, 5.19, 7.57], [-1.55, 7.37, 7.57], [1.0, 7.36, 7.6], [2.26, 5.16, 7.59], [1.01, 4.46, 9.65], [-0.29, 6.71, 9.62], [-2.79, 6.63, 9.64], [-1.48, 4.46, 9.65], [-0.1, 8.27, 11.78], [0.81, 5.97, 11.62], [-1.52, 5.89, 11.74], [-2.56, 7.95, 11.76], [4.62, 5.1, 1.38], [3.42, 7.31, 1.37], [5.9, 7.32, 1.37], [7.16, 5.16, 1.37], [5.96, 4.41, 3.44], [4.69, 6.6, 3.45], [2.17, 6.61, 3.44], [3.42, 4.41, 3.44], [3.47, 5.88, 5.52], [2.21, 8.08, 5.52], [4.74, 8.08, 5.52], [6.01, 5.89, 5.52], [4.8, 5.18, 7.59], [3.52, 7.35, 7.58], [6.06, 7.37, 7.57], [7.32, 5.16, 7.61], [6.1, 4.5, 9.71], [4.86, 6.69, 9.64], [2.32, 6.58, 9.68], [3.63, 4.47, 9.66], [4.95, 8.22, 11.78], [4.3, 5.87, 11.82], [2.52, 7.76, 11.81], [2.44, 4.02, 11.91]], "top_of_the_easiest_route_A": [[2.48, 4.38, 21.23], [2.49, 1.46, 21.23], [-0.05, 2.93, 21.23], [1.62, 0.02, 22.7], [4.19, 1.46, 22.7], [1.63, 2.9, 22.7], [-0.05, 8.76, 21.23], [-0.04, 5.84, 21.23], [-2.58, 7.31, 21.23], [-0.9, 4.4, 22.7], [1.66, 5.84, 22.7], [-0.9, 7.28, 22.7], [5.01, 8.76, 21.23], [5.01, 5.84, 21.23], [2.48, 7.31, 21.23], [4.15, 4.4, 22.7], [6.72, 5.84, 22.7], [4.15, 7.28, 22.7], [0.8, 1.46, 24.98], [-0.38, 3.5, 25.01], [2.15, 3.8, 25.01], [3.15, 1.46, 25.01], [-1.73, 5.84, 24.98], [-2.91, 7.88, 25.01], [-0.38, 8.18, 25.01], [0.62, 5.84, 25.01], [3.32, 5.84, 24.98], [2.14, 7.88, 25.01], [4.68, 8.18, 25.01], [5.68, 5.84, 25.01], [1.63, 0.04, 13.98], [4.21, 1.44, 14.05], [1.65, 2.91, 14.01], [2.46, 4.38, 15.47], [2.48, 1.46, 15.48], [-0.06, 2.9, 15.49], [1.63, -0.0, 16.9], [4.16, 1.45, 16.92], [1.63, 2.92, 16.91], [5.0, -0.01, 18.36], [2.47, 1.46, 18.36], [-0.05, 2.92, 18.36], [1.64, -0.0, 19.8], [4.16, 1.46, 19.81], [1.64, 2.92, 19.8], [-0.91, 4.33, 14.02], [1.6, 5.82, 13.94], [-0.9, 7.28, 14.03], [-0.06, 8.75, 15.49], [-0.06, 5.82, 15.47], [-2.58, 7.31, 15.5], [-0.9, 4.37, 16.91], [1.62, 5.84, 16.89], [-0.9, 7.29, 16.91], [2.47, 4.38, 18.35], [-0.05, 5.83, 18.36], [-2.58, 7.3, 18.36], [-0.89, 4.38, 19.8], [1.63, 5.84, 19.8], [-0.89, 7.3, 19.8], [4.13, 4.39, 14.01], [6.69, 5.81, 14.04], [4.13, 7.27, 14.01], [5.0, 8.72, 15.5], [4.99, 5.83, 15.48], [2.45, 7.3, 15.46], [4.16, 4.38, 16.91], [6.68, 5.83, 16.91], [4.15, 7.29, 16.9], [7.53, 4.38, 18.36], [5.0, 5.84, 18.36], [2.47, 7.3, 18.35], [4.16, 4.38, 19.8], [6.69, 5.84, 19.8], [4.16, 7.3, 19.8], [2.06, 0.72, 1.38], [0.86, 2.94, 1.36], [3.35, 2.94, 1.36], [4.6, 0.79, 1.37], [3.37, 0.04, 3.44], [2.12, 2.22, 3.43], [-0.41, 2.24, 3.44], [0.84, 0.04, 3.45], [0.88, 1.52, 5.5], [-0.39, 3.73, 5.49], [2.14, 3.7, 5.48], [3.4, 1.52, 5.51], [2.16, 0.81, 7.6], [0.9, 3.0, 7.53], [3.43, 2.99, 7.57], [4.68, 0.8, 7.59], [3.44, 0.05, 9.67], [2.13, 2.34, 9.62], [-0.4, 2.34, 9.61], [0.95, 0.15, 9.73], [2.34, 3.89, 11.69], [0.58, 2.01, 11.78], [-0.46, 5.1, 1.38], [-1.66, 7.32, 1.37], [0.82, 7.32, 1.37], [2.08, 5.17, 1.37], [0.85, 4.43, 3.43], [-0.41, 6.61, 3.45], [-2.94, 6.62, 3.44], [-1.69, 4.43, 3.44], [-1.66, 5.91, 5.53], [-2.91, 8.09, 5.52], [-0.39, 8.09, 5.54], [0.88, 5.91, 5.51], [-0.36, 5.22, 7.58], [-1.62, 7.37, 7.64], [0.89, 7.39, 7.64], [2.2, 5.19, 7.51], [0.98, 4.5, 9.52], [-0.3, 6.68, 9.85], [-2.92, 6.61, 9.68], [-1.56, 4.52, 9.66], [-0.24, 8.43, 11.84], [0.07, 4.47, 11.69], [-1.69, 6.02, 11.82], [-2.76, 8.06, 11.68], [4.6, 5.1, 1.37], [3.39, 7.32, 1.37], [5.88, 7.32, 1.36], [7.13, 5.17, 1.37], [5.91, 4.42, 3.44], [4.65, 6.61, 3.43], [2.12, 6.62, 3.44], [3.38, 4.42, 3.43], [3.42, 5.9, 5.47], [2.13, 8.09, 5.52], [4.67, 8.1, 5.49], [5.94, 5.91, 5.5], [4.72, 5.19, 7.56], [3.43, 7.38, 7.54], [5.95, 7.4, 7.55], [7.23, 5.2, 7.59], [6.03, 4.48, 9.66], [4.69, 6.69, 9.59], [2.19, 6.61, 9.59], [3.51, 4.47, 9.61], [4.84, 8.26, 11.74], [5.79, 6.02, 11.68], [3.47, 5.91, 11.72], [2.15, 7.8, 11.69], [3.05, 1.44, 11.85]]}, "notes_on_the_results": {"doubts": ["For Re in place of Cu, with one Cu vacancy, at the interface: its highest hop along [-101] moves 3 atoms at once, by 6.8 Å in all, in a cell only 8.8 Å wide, so its barrier may depend on that width.", "For Re in place of Cu, with one Cu vacancy, at the interface: its highest hop along [1-21] moves 3 atoms at once, by 6.8 Å in all, in a cell only 8.8 Å wide, so its barrier may depend on that width.", "For Re as an interstitial, or on a site beside an interstitial Cu atom, at the interface: in this narrow cell its displaced atoms can form a row that closes on its own image, which is no lone defect. Such forms were set aside, with the hops whose proposed paths pass them, though one such form lies 1.77 eV lower in r²SCAN, at the relaxations' settings. ", "For Re as an interstitial, or on a site beside an interstitial Cu atom, at the interface: the host can rebuild around it into a structure that is 1.69 eV lower in r²SCAN, at the relaxations' settings. That was set aside, so its forms here are only metastable, and a route through rebuilt ones might have a lower top."]}, "run_times": ["search for forms and paths on the learned potential PET-MAD, 23 runs (107 to 148 atoms): 1 to 2,658 s each on 8 vCPUs (AMD EPYC, AMD EPYC 9755, Intel Xeon).", "search for forms and paths on the learned potential PET-MAD, 4 runs (146 to 148 atoms): 42 to 2,118 s each on 16 vCPUs (AMD EPYC 9755, Intel Xeon 6975P-C, Intel Xeon Platinum 8259CL).", "force constants on the learned potential PET-MAD, from which DFT's optimiser starts, 22 runs (146 to 148 atoms): 61 to 217 s each on 8 vCPUs (AMD EPYC 9755).", "r²SCAN relaxations of forms, paths and saddles in the DFT code, 27 runs (146 to 148 atoms): 29 to 300 s each on one H100.", "r²SCAN single point, with a search for lower electronic states, in the DFT code, 16 runs (107 to 148 atoms): 33 to 56 s each on one H100.", "PBEsol stresses of the perfect crystal, for its lattice, in the DFT code (1 atoms): 4 s on 16 vCPUs (AMD EPYC).", "PBEsol single point, with a search for lower electronic states, in the DFT code, 10 runs (107 to 148 atoms): 24 to 44 s each on one H100.", "RPBE stresses of the perfect crystal, for its lattice, in the DFT code (1 atoms): 5 s on 16 vCPUs (AMD EPYC).", "RPBE single point, with a search for lower electronic states, in the DFT code, 10 runs (107 to 148 atoms): 26 to 53 s each on one H100.", "r²SCAN single point, with a search for lower electronic states, in the DFT code (147 atoms): 59 s on one H200.", "PBEsol single point, with a search for lower electronic states, in the DFT code (147 atoms): 34 s on one H200.", "RPBE single point, with a search for lower electronic states, in the DFT code (147 atoms): 35 s on one H200.", "r²SCAN relaxations of forms, paths and saddles in the DFT code, 7 runs (107 to 108 atoms): 451 to 1,151 s each on 16 vCPUs (AMD EPYC 9755, Intel Xeon 6975P-C)."]}